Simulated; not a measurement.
{"formula": "ZnWO4", "space_group": "P2/c", "property": "the band gap as a Kohn–Sham gap plus an explicit derivative discontinuity", "method": {"name": "the GLLB-SC potential, starting from the crystal as relaxed in r²SCAN", "program": "GPAW 26.7.0", "run_in": "GLLB-SC", "in_general": "Kuisma and colleagues' potential (2010) models exact exchange, and jumps when an electron is added. It runs self-consistently on the ground state's structure, in any antiferromagnetic order, without spin–orbit coupling. Against measured gaps (Tran and Blaha's list, 2017), at measured cells, ours err by 0.35 eV without bias for 29 common s–p semiconductors. They average 0.8 eV too high for 19 wide-gap insulators, and 0.9 too low for four copper(I) compounds. GPAW gives the levels and the discontinuity, and our own scripts find the band edges. Any check in JDFTx uses pseudopotentials from an atomic solver of our own, since it can't read GPAW's files."}, "structure": {"cell": {"a": 4.675, "b": 5.725, "c": 4.912, "beta": 90.57}, "sites": [["Zn", "2e", 0, 0.1797, 0.25], ["W", "2f", 0.5, 0.683, 0.25], ["O", "4g", 0.2438, 0.124, 0.5969], ["O", "4g", 0.2832, 0.394, 0.0635]], "relaxed_in": "r²SCAN", "starting_structure": "a measured one from the Crystallography Open Database"}, "values": {"band_gap_in_GLLB-SC_in_eV": 4.83, "excess_of_the_least_direct_gap_over_the_band_gap_in_GLLB-SC_in_eV": 0.09}, "notes_on_the_results": {"notes": ["Band gap in GLLB-SC, by GPAW, on the structure that r²SCAN gave: 4.83 eV, indirect, from a point near k = (0.24, 0.5, 0.39) to the zone-boundary point k = (0, 0.5, 0). The least direct gap is 4.91 eV, at the zone-boundary point k = (0, 0.5, 0). Here k is in the reciprocal axes of the conventional cell.", "The Kohn–Sham levels lie 3.76 eV apart, and the derivative discontinuity raises the empty ones by 1.06 eV.", "Band gap in r²SCAN itself, by our DFT code in the ground state: 3.29 eV, indirect, from a point near k = (0.01, 0.17, 0.28) to the zone-boundary point k = (0, 0.5, 0)."]}, "run_times": {"this_calculation": ["GPAW, GLLB-SC ground state and band-edge search (12 atoms, 72 k-points): 1.9 min on 16 vCPUs (Intel Xeon)."]}}